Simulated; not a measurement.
{"formula": "Ba3SbN", "space_group": "P6_3/mmc", "property": "point defect", "of": {"defect": "N vacancy"}, "method": {"name": "HSE06 supercell at one k-point, with the atoms held where r²SCAN+rVV10 left them after a search in PBEsol, and corrected for its size", "program": "VASP 6.6.1, with our DFT code for the band gap and the permittivities, and pydefect 0.10.1 for the correction", "known_error": "Seven anion vacancies' levels were 0.5 eV from measured ones on average."}, "notes": ["Charges from +3 to +1 were calculated, in a supercell of 50 atoms whose images lie 10.0 Å apart. There, at one mean-value k-point, away from Γ, VASP relaxed six defect structures with PBEsol, and then, with r²SCAN+rVV10, the best at each charge that the defect held. A relaxation stops, often at its first step in the second functional, once it is predicted to gain under 4 meV more in the first or 8 meV in the second, and that gain is counted. One that runs out of steps may have up to 50 meV left. The size correction (after Kumagai and Oba) uses a static permittivity of 25 to 49 by axis.", "A shallow level's depth isn't the hybrid's own, since the model takes its mass and permittivity from the study in r²SCAN.", "The remaining notes are on the crystal's structure and ground state.", "Without spin–orbit coupling, a narrow gap in r²SCAN+rVV10 of a compound of Sb, Te, Hg or Tl can be too wide as well as too narrow."], "caution": "Some of these results are doubtful; see the notes after them.", "structure": {"cell": {"a": 7.529, "c": 6.627}, "sites": [["Ba", "6h", 0.8396, 0.6792, 0.25], ["Sb", "2c", "1/3", "2/3", 0.25], ["N", "2a", 0, 0, 0]], "relaxed_in": "r²SCAN+rVV10", "starting_structure": "a calculated one from the Materials Project"}, "values": {"host_band_gap_eV": 1.43, "stable_charges": [3, 2, 1, 0], "further_charges_may_be_stable": true, "transition_levels": [{"charges": "+3/+2", "above_valence_band_eV": 0.26, "below_conduction_band_eV": 1.18}, {"charges": "+2/+1", "above_valence_band_eV": 1.09, "below_conduction_band_eV": 0.34}, {"charges": "+1/0", "above_valence_band_eV": 1.43, "below_conduction_band_eV": 0.0, "kind": "shallow donor"}]}, "ground_state": {"method": "r²SCAN+rVV10", "program": "our DFT code", "energy_above_hull_meV_per_atom": 0, "magnetic_order": "none"}, "notes_on_the_results": {"notes": ["VASP then ran HSE06 on three of the defect's structures and on the perfect cell, with the atoms held. Those are the states that were stable in r²SCAN or might become so, and the hybrid hasn't tested any other charge. The valence-band top is the perfect cell's highest level, moved by r²SCAN's step from its k-point to the true top, and the gap of 1.4 eV is HSE06's by our DFT code. These values leave out spin–orbit coupling, which narrows the ground state's gap by 0.09 eV.", "As the Fermi level rises through the gap, the defect's charge goes from +3 to +2, then +1, then 0. (+3/+2) lies 0.26 eV above the valence-band top and 1.18 eV below the conduction-band bottom. (+2/+1) lies 1.09 eV above the valence-band top and 0.34 eV below the conduction-band bottom. (+1/0) is shallow: no supercell had that charge, and a hydrogen-like model with a calculated band mass of 0.36 free-electron masses binds it by under 0.01 eV. No negative state was found to be stable in the gap.", "Counting from the valence-band top, the study from r²SCAN+rVV10's energies, in the same gap, has (+3/+2) at 0.22 eV; (+2/+1) at 1.09 eV; (+1/0) shallow, under 0.01 eV from the conduction-band bottom by a hydrogen-like model.", "At a charge of +3, its 6 nearest Ba (at first 2.67 Å away) move about 0.3 Å outwards. At a charge of +2, with one unpaired electron and 87% of the atoms' spin on six Ba, its 6 nearest Ba (at first 2.67 Å away) move about 0.2 Å outwards. At a charge of +1, its 6 nearest Ba (at first 2.67 Å away) move about 0.15 Å outwards.", "No run was made at a charge of 0, so a deeper state there isn't ruled out. No run was made at a negative charge, since the search stops where PBEsol shows no level of the defect's own for more electrons, so such a state isn't ruled out. That near the valence-band top, and at so high a charge, (+3/+2) may not lie in the gap at all, given the error of the correction for the cell's size. No search was made for a distortion that traps its electron on the host's atoms, and one so light is taken to stay free.", "The remaining notes are on the crystal's structure and ground state.", "Learned potentials relaxed some other structures of this formula and put them higher, and DFT didn't calculate them, so one may still be lower."]}, "run_times": {"this_property": ["Our DFT code, r²SCAN single point, 2 runs (10 atoms): 8 s (36 k-points) and 11 s (150 k-points) on 4 vCPUs.", "Our DFT code, r²SCAN single point with band energies, 2 runs (10 atoms, 36 k-points): 10 s (bands at 3 k-points) and 16 s (bands at 40 k-points) on 4 vCPUs (AMD EPYC).", "Our DFT code, HSE06 single point with band energies (10 atoms, 4×4×4 k-mesh, bands at 2 k-points): 89 s on 16 vCPUs (AMD EPYC).", "Our DFT code, r²SCAN single point with band energies (10 atoms, 80 k-points, bands at 4 k-points): 9 s on 4 vCPUs (AMD EPYC).", "Our DFT code, r²SCAN DFPT Γ-point phonons, permittivity and Born charges with their ground state (10 atoms, 80 k-points, 252-point k-mesh for the density and further k-points of its own for the field's response): 62 s on 16 vCPUs (AMD EPYC).", "pydefect, finite-size charge corrections, 12 runs: 2 to 4 s each on 4 vCPUs (AMD EPYC), summing to 32 s.", "Its runs, timed or not, include those on the perfect crystal, and the semilocal search for the defect's structures."]}}